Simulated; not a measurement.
{"formula": "Nd4Si3S12", "space_group": "R3c", "property": "relaxed structure and formation energy", "method": {"name": "r²SCAN", "program": "our DFT code", "known_error": "On compounds of trivalent lanthanides with 4f in the core in our tests, it missed measured volumes by 1.5% and five formation enthalpies by 0.1 eV per atom on average. Its competing phases and elements may have used any of our builds. Put on one zero, their energies agreed within 0.13 meV per atom in nine of ten, but about one magnetic run in fifty ended in another state."}, "notes": ["A learned potential took the relaxation's first steps, and DFT finished it. No distortion of lower symmetry was looked for, except any that an order of spins or orbitals brings, so the crystal may be unstable against one.", "The hull is built from a list of measured and predicted phases of these elements, in the same method. Most of those were relaxed by a learned potential and then loosely by DFT, which in a few left the potential's cell as it was.", "A label such as Nd1 counts that element's sites, in the structure's order.", "The formation energy is relative to double hcp Nd, diamond Si and orthorhombic S₈.", "A real form can lie above another if it is made at high pressure or temperature. DFT can also misrank two forms, as r²SCAN puts rutile above anatase, and hcp Co above bcc.", "Nd is calculated as trivalent, with its 4f electrons held in the core, so their moment and levels are left out. Its PAW file is pslibrary's, regenerated with an added f projector that was set by agreement with VASP.", "Holding 4f in the core leaves false steps in formation energy from one lanthanide to the next. The energy above the hull mostly cancels these steps. A frozen 4f shell overstates the lanthanides' contraction. In our r²SCAN tests against measured cells, insulators' volumes were typically 2% too large with Pr or Nd and 1 to 2% too small with Dy to Tm, against 0.5% too large with Y, La or Lu.", "The gap in r²SCAN is usually too narrow, but the 4f levels that are left out, above all Pr's and Tb's, can really lie inside a wide gap, and make the real one narrower still."], "caution": "Some of these results are doubtful; see the notes after them.", "structure": {"cell": {"a": 19.219, "c": 7.961}, "sites": [["Nd", "6a", 0, 0, 0], ["Nd", "18b", 0.0039, 0.2325, 0.2097], ["Si", "18b", 0.1476, 0.4674, 0.325], ["S", "18b", 0.0657, 0.3991, 0.5182], ["S", "18b", 0.0838, 0.2018, 0.5083], ["S", "18b", 0.1254, 0.0609, 0.7496], ["S", "18b", 0.1531, 0.3809, 0.1698]], "relaxed_in": "r²SCAN", "before_relaxation": {"source": "a calculated one from the Materials Project", "space_group": "R3c", "cell": {"a": 19.204, "c": 7.955}, "sites": [["Nd", "6a", 0, 0, 0], ["Nd", "18b", 0.0038, 0.2323, 0.2076], ["Si", "18b", 0.1476, 0.4672, 0.3236], ["S", "18b", 0.0657, 0.3988, 0.5164], ["S", "18b", 0.0836, 0.2016, 0.5071], ["S", "18b", 0.1256, 0.0609, 0.7494], ["S", "18b", 0.1532, 0.3808, 0.1684]]}}, "values": {"formation_energy_eV_per_atom": -1.652, "energy_above_hull_meV_per_atom": 15, "band_gap_eV": 2.43, "gap_is_direct": true, "least_direct_gap_eV": 2.43, "density_g_per_cm3": 4.09, "volume_Å3_per_atom": 22.34, "magnetic_order_without_4f_moments": "none", "dimensions_of_bonding": 3, "is_polar": true, "nearest_neighbours_Å": {"Si–S": 2.11, "Nd–S": 2.86}, "neighbours": {"Nd1": "9 S (3 at 2.88, 3 at 2.89 and 3 at 3.38 Å)", "Nd2": "9 S (7 at 2.86 to 3.04 and 2 at 3.54 to 3.73 Å) and 1 Si at 3.66 Å", "Si": "4 S (1 at 2.11, 2 at 2.12 and 1 at 2.16 Å) [SiS₄ tetrahedron, angles 102 to 122°]", "S1 and S4": "1 Si at 2.12 Å and 3 Nd (2 at 2.86 to 2.96 and 1 at 3.54 to 3.73 Å)", "S2": "1 Si at 2.11 Å and 3 Nd (1 at 3.00, 1 at 3.04 and 1 at 3.38 Å)", "S3": "1 Si at 2.16 Å and 3 Nd (1 at 2.88 and 2 at 2.89 Å)"}, "shortest_distances_of_other_pairs_Å": {"Nd–Nd": 3.98}, "lowest_mixture_of_other_formulas": [{"formula": "Nd6Si4S17", "space_group": "P-1", "share_of_atoms": 0.947, "formation_energy_eV_per_atom": -1.702, "structure_is_from": "the Materials Project"}, {"formula": "SiS2", "space_group": "Ibam", "share_of_atoms": 0.053, "formation_energy_eV_per_atom": -0.759, "structure_is_from": "the Materials Project"}], "energy_above_that_mixture_meV_per_atom": 1}, "measured": ["Measured: density 4.25 g/cm³ (rhombohedral)."], "notes_on_the_results": {"notes": ["Through its 9 S, Nd1 shares faces with 2 Nd, edges with 6 Nd and 3 Si, and corners with 3 Si. Through its 9 S, Nd2 shares faces with 2 Nd, edges with 2 Nd and 3 Si, and corners with 8 Nd and 3 Si. Through its 4 S, Si shares edges with 4 Nd, and corners with 4 Nd.", "The crystal lies 15 meV per atom above another structure of this formula, one built by analogy with a form of Gd₄Si₃S₁₂, in space group P2_1/c. That structure has a formation energy of −1.666 eV per atom and 24.7 Å³ per atom, and is listed with 76 atoms in its primitive cell. On its own mesh of k-points, that structure's gap is 2.7 eV in r²SCAN.", "The relaxed crystal is itself among the listed phases, one from the Materials Project, and the Materials Project or the COD lists a sample in its space group.", "No moments survive from a start with parallel spins.", "The band gap is direct, at Γ."]}, "run_times": {"relaxation_and_ground_state": ["The learned potential PET-OMat, first guess at the structure, which DFT may not use (38 atoms): 18 s on 4 vCPUs (AMD EPYC).", "Our DFT code, r²SCAN single point, 2 runs (38 atoms): 25 s (54 k-points) and 27 s (3×3×3 k-mesh, spin-polarised) on 16 vCPUs (AMD EPYC).", "Our DFT code, r²SCAN relaxation (38 atoms, 3×3×3 k-mesh, 7 steps): 30 s on 16 vCPUs (AMD EPYC).", "Our DFT code, r²SCAN single point with band energies, 2 runs (38 atoms, 3×3×3 k-mesh): 17 s (bands at 3 k-points) and 33 s (bands at 28 k-points) on 16 vCPUs (AMD EPYC).", "Together these used 36 vCPU-minutes."]}}